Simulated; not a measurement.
{"formula": "Mg14HfZn", "space_group": "P-6m2", "property": "relaxed structure and formation energy", "method": {"name": "r²SCAN", "program": "dft", "known_error": "On alloys and other crystals with few anions or none in our tests, it missed measured formation enthalpies by 0.05 eV per atom and volumes by 1.5% on average. Its competing phases and elements may have used any of our builds. Put on one zero, their energies agreed within 0.13 meV per atom in nine of ten, but about one magnetic run in fifty ended in another state."}, "notes": ["A learned potential took the relaxation's first steps, and DFT finished it. No distortion of lower symmetry was looked for, except any that an order of spins or orbitals brings, so the crystal may be unstable against one.", "The values with spin–orbit coupling rest on a further run, with no atom moved. All the others leave it out.", "The hull is built from a list of measured and predicted phases of these elements, in the same method. Most of those were relaxed by a learned potential and then loosely by DFT, which in a few left the potential's cell as it was.", "In our tests the cohesive energies of 22 transition metals missed by 0.4 eV per atom on average, and a compound carries its elements' errors in proportion.", "The states at the Fermi level are averaged over about 0.1 eV.", "A label such as Mg1 counts that element's sites, in the structure's order.", "The formation energy is relative to hcp Mg, hcp Hf and hcp Zn.", "The relaxed crystal is itself among the listed phases, one from the Materials Project."], "structure": {"cell": {"a": 6.327, "c": 10.036}, "sites": [["Mg", "2g", 0, 0, 0.2423], ["Mg", "3j", 0.8286, 0.1714, 0], ["Mg", "3k", 0.8357, 0.1643, 0.5], ["Mg", "6n", 0.4948, 0.5052, 0.2543], ["Hf", "1c", "1/3", "2/3", 0], ["Zn", "1d", "1/3", "2/3", 0.5]], "relaxed_in": "r²SCAN", "before_relaxation": {"source": "a calculated one from the Alexandria database", "space_group": "P-6m2", "cell": {"a": 6.347, "c": 10.113}, "sites": [["Mg", "2g", 0, 0, 0.241], ["Mg", "3j", 0.8293, 0.1707, 0], ["Mg", "3k", 0.8349, 0.1651, 0.5], ["Mg", "6n", 0.4948, 0.5052, 0.2512], ["Hf", "1c", "1/3", "2/3", 0], ["Zn", "1d", "1/3", "2/3", 0.5]]}}, "values": {"formation_energy_eV_per_atom": 0.042, "energy_above_hull_meV_per_atom": 73, "cohesive_energy_eV_per_atom": 1.94, "band_gap_eV": 0.0, "states_at_fermi_level_per_eV_per_atom": 0.44, "unenhanced_sommerfeld_coefficient_mJ_per_K2_per_mol_of_atoms": 1.03, "density_g_per_cm3": 2.79, "volume_Å3_per_atom": 21.74, "magnetic_order": "none", "formation_energy_with_spin_orbit_eV_per_atom": 0.042, "band_gap_with_spin_orbit_eV": 0.0, "states_at_fermi_level_with_spin_orbit_per_eV_per_atom": 0.44, "dimensions_of_bonding": 3, "is_polar": false, "nearest_neighbours_Å": {"Mg–Zn": 3.04, "Mg–Mg": 3.06, "Mg–Hf": 3.11}, "neighbours": {"Mg1": "12 Mg (3 at 3.07, 3 at 3.15 and 6 at 3.17 Å) [anticuboctahedron]", "Mg2": "10 Mg (4 at 3.07, 4 at 3.14 and 2 at 3.25 Å) and 2 Hf at 3.16 Å [anticuboctahedron]", "Mg3": "10 Mg at 3.09 to 3.21 Å and 2 Zn at 3.16 Å [anticuboctahedron]", "Mg4": "1 Zn at 3.04 Å, 10 Mg at 3.06 to 3.26 Å and 1 Hf at 3.11 Å [anticuboctahedron]", "Hf": "12 Mg (6 at 3.11 and 6 at 3.16 Å) [anticuboctahedron]", "Zn": "12 Mg (6 at 3.04 and 6 at 3.16 Å) [anticuboctahedron]"}, "lowest_mixture_of_other_formulas": [{"formula": "Mg", "share_of_atoms": 0.875}, {"formula": "Hf6Zn7", "space_group": "R-3m", "share_of_atoms": 0.102, "formation_energy_eV_per_atom": -0.256, "structure_is_from": "OQMD"}, {"formula": "Hf2Zn", "space_group": "I4/mmm", "share_of_atoms": 0.023, "formation_energy_eV_per_atom": -0.202, "structure_is_from": "the Materials Project"}], "energy_above_that_mixture_meV_per_atom": 73}, "notes_on_the_results": {"notes": ["Another structure of this formula, one from the Materials Project in space group Amm2, lies 6 meV per atom below the crystal. That structure has a formation energy of 0.036 eV per atom and 21.7 Å³ per atom, and is listed with 16 atoms in its primitive cell. On its own mesh of k-points, that structure's gap is zero in r²SCAN.", "No lower state came from starting with parallel or opposed spins. The first, coarse run had moments, which died in the relaxation."]}, "run_times": {"relaxation_and_ground_state": ["The learned potential PET-MAD, first guess at the structure, which DFT may not use (16 atoms): 10 s on 4 vCPUs (AMD EPYC).", "r²SCAN single point, 4 runs (16 atoms): from 19 s (144 k-points, light settings) to 42 s (144 k-points, spin-polarised, light settings) on 4 vCPUs (AMD EPYC), summing to 2.0 min.", "r²SCAN single point, 4 runs: from 19 s (16 atoms, 847 k-points) to 31 s (32 atoms, 72 k-points, spin-polarised, light settings) on 16 vCPUs, summing to 1.7 min.", "r²SCAN relaxation, 2 runs (16 atoms, 144 k-points, spin-polarised, 4 steps): 23 to 31 s each on 16 vCPUs (AMD EPYC).", "r²SCAN single point with band energies (16 atoms, 196 k-points, bands at 88 k-points): 12 s on 16 vCPUs (AMD EPYC).", "r²SCAN single point with density of states (16 atoms, 75 k-points, 600-point k-mesh for the density of states): 10 s on 16 vCPUs (AMD EPYC).", "r²SCAN+SOC single point with density of states (16 atoms, 75 k-points, 600-point k-mesh for the density of states): 28 s on 16 vCPUs (AMD EPYC).", "Together these used 63 vCPU-minutes."]}}